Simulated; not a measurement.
{"material": "Rh(111) on OsO₂(101) (rutile structure)", "family": "metal films on metallic oxides", "design": {"metal": "Rh(111)", "substrate": "OsO2(101)"}, "interface": "Rh(111) on OsO₂(101) (rutile structure)", "metal_structure": "fcc", "model": "A clean film on a clean face, at 0 K. It is strained to a common cell with at least six of its atoms to a layer, and never to a smaller one or a multiple of that, even where the two lattices match, so it usually meets the face at many different sites. The work of adhesion is the work to part them, or twice the metal's surface energy if that is less. The contact angle follows from it by the Young–Dupré equation.", "method": "r²SCAN+rVV10 with PAW at 450 eV, in the DFT code. The learned potential PET-MAD searched for the face's reconstruction and the film's placing, and DFT relaxed the lowest that it found, with the ceramic's lower half held and the film's outer layers rigid. There is no dipole correction. Each material's crystal and surface energy, and an insulator's band edges, were calculated once beforehand, and aren't among this design's timed runs.", "check_against_measurements": {"summary": "No measurement of wetting was found for these crystals, so the values are unchecked. On insulating oxides and halides, the same method's changes were 0.73 J/m² off, against 0.84 for predicting none.", "properties": {}}, "known_limit": "There is no Hubbard U, and no spin unless the metal is a magnet, so the oxide's metal ions at the cut face may be poorly described.", "work_of_adhesion_J_per_m2": 2.72, "work_to_part_J_per_m2": 2.72, "work_to_part_before_sides_relax_J_per_m2": 3.43, "work_to_part_by_PET_MAD_J_per_m2": 2.15, "given_back_as_sides_relax_J_per_m2": {"film": 0.17, "ceramic": 0.54}, "contact_angle_degrees": 89, "metal_surface_energy_J_per_m2": 2.67, "ceramic_surface_energy_mean_of_both_faces_J_per_m2": 1.96, "first_layer_above_highest_ceramic_atom_angstrom": 1.7, "first_layer_to_nearest_ceramic_atom": {"Rh–O": {"least_angstrom": 1.95, "mean_angstrom": 2.3, "film_atoms": 15, "film_atoms_near_the_least": 10, "near_means_within_angstrom": 0.35}, "Rh–Os": {"least_angstrom": 2.51, "mean_angstrom": 2.79, "film_atoms": 15, "film_atoms_near_the_least": 11, "near_means_within_angstrom": 0.35}}, "in_the_top_angstrom_of_a_cell_of_the_bare_face": "2 O and 2 Os", "area_angstrom2": 97.6, "film_principal_strains": [0.0543, -0.007], "angle_as_laid_between_film_shortest_in_plane_bond_and_face_shortest_repeat_degrees": 7.8, "k_mesh": [4, 2, 1], "crystals": ["OsO₂ is indexed in P42/mnm, with a = 4.453 Å, c = 3.190 Å, as DFT relaxed it. It started from the Crystallography Open Database's entry 9007542, which PET-MAD relaxed first."], "structure_relaxed_by_PET_MAD": {"cell_angstrom": [[-5.478, 4.453, 0.0], [-10.956, -8.906, 0.0], [0.0, 0.0, 28.411]], "elements": ["O", "O", "O", "O", "O", "O", "O", "O", "Os", "Os", "Os", "Os", "Os", "Os", "Os", "Os", "O", "O", "O", "O", "O", "O", "O", "O", "O", "O", "O", "O", "O", "O", "O", "O", "Os", "Os", "Os", "Os", "Os", "Os", "Os", "Os", "O", "O", "O", "O", "O", "O", "O", "O", "O", "O", "O", "O", "O", "O", "O", "O", "Os", "Os", "Os", "Os", "Os", "Os", "Os", "Os", "O", "O", "O", "O", "O", "O", "O", "O", "O", "O", "O", "O", "O", "O", "O", "O", "Os", "Os", "Os", "Os", "Os", "Os", "Os", "Os", "O", "O", "O", "O", "O", "O", "O", "O", "Rh", "Rh", "Rh", "Rh", "Rh", "Rh", "Rh", "Rh", "Rh", "Rh", "Rh", "Rh", "Rh", "Rh", "Rh", "Rh", "Rh", "Rh", "Rh", "Rh", "Rh", "Rh", "Rh", "Rh", "Rh", "Rh", "Rh", "Rh", "Rh", "Rh", "Rh", "Rh", "Rh", "Rh", "Rh", "Rh", "Rh", "Rh", "Rh", "Rh", "Rh", "Rh", "Rh", "Rh", "Rh", "Rh", "Rh", "Rh", "Rh", "Rh", "Rh", "Rh", "Rh", "Rh", "Rh", "Rh", "Rh", "Rh", "Rh", "Rh"], "positions_angstrom": [[-10.336, -1.325, 5.5], [-10.336, -5.778, 5.5], [-4.858, 3.128, 5.5], [-4.858, -1.325, 5.5], [-7.597, -0.902, 5.5], [-7.597, -5.355, 5.5], [-13.075, -5.355, 5.5], [-2.119, -0.902, 5.5], [-9.112, -4.556, 6.219], [-14.59, -4.556, 6.219], [-3.634, -0.103, 6.219], [-9.112, -0.103, 6.219], [-6.373, -2.124, 6.219], [-11.851, -2.124, 6.219], [-11.851, -6.577, 6.219], [-6.373, 2.33, 6.219], [-8.036, -3.11, 7.008], [-13.515, -3.11, 7.008], [-2.558, 1.344, 7.008], [-8.036, 1.344, 7.008], [-10.776, -3.57, 7.008], [-10.776, -8.023, 7.008], [-5.298, 0.883, 7.008], [-5.298, -3.57, 7.008], [-6.698, -1.38, 8.004], [-12.176, -1.38, 8.004], [-12.176, -5.833, 8.004], [-6.698, 3.073, 8.004], [-9.437, -0.847, 8.004], [-9.437, -5.3, 8.004], [-14.915, -5.3, 8.004], [-3.959, -0.847, 8.004], [-5.571, -4.443, 8.779], [-11.049, -4.443, 8.779], [-0.093, 0.011, 8.779], [-5.571, 0.011, 8.779], [-8.31, -2.237, 8.779], [-8.31, -6.69, 8.779], [-2.832, 2.216, 8.779], [-2.832, -2.237, 8.779], [-9.936, -3.08, 9.588], [-9.936, -7.534, 9.588], [-4.458, 1.373, 9.588], [-4.458, -3.08, 9.588], [-7.197, -3.599, 9.588], [-12.675, -3.599, 9.588], [-1.719, 0.854, 9.588], [-7.197, 0.854, 9.588], [-8.512, -1.375, 10.583], [-8.517, -5.828, 10.574], [-13.987, -5.837, 10.588], [-3.021, -1.387, 10.58], [-5.768, -0.842, 10.587], [-11.262, -0.85, 10.578], [-11.26, -5.291, 10.578], [-5.753, 3.595, 10.581], [-7.409, -4.442, 11.375], [-12.885, -4.438, 11.388], [-1.887, -0.014, 11.378], [-7.389, 0.011, 11.392], [-10.138, -2.222, 11.391], [-10.136, -6.668, 11.37], [-4.643, 2.203, 11.392], [-4.646, -2.23, 11.384], [-6.274, -3.059, 12.105], [-11.77, -3.038, 12.172], [-11.772, -7.473, 12.14], [-6.254, 1.381, 12.191], [-9.038, -3.624, 12.164], [-14.514, -3.618, 12.165], [-3.535, 0.772, 12.145], [-9.008, 0.84, 12.124], [-10.339, -1.388, 13.198], [-10.321, -5.787, 13.139], [-4.808, 3.053, 13.177], [-4.788, -1.438, 13.23], [-7.582, -0.843, 13.181], [-7.625, -5.27, 13.167], [-13.074, -5.234, 13.202], [-2.002, -0.898, 13.176], [-9.238, -4.461, 14.059], [-14.72, -4.468, 14.031], [-3.584, -0.083, 14.008], [-9.214, -0.04, 14.02], [-6.469, -2.205, 14.006], [-12.016, -2.176, 13.991], [-11.925, -6.583, 13.986], [-6.36, 2.227, 14.112], [-8.093, -3.034, 14.563], [-13.592, -3.011, 14.69], [-2.527, 1.411, 14.526], [-7.962, 1.283, 14.642], [-10.872, -3.612, 14.693], [-10.782, -7.966, 14.574], [-5.173, 0.781, 14.586], [-5.362, -3.649, 14.611], [-8.618, -3.272, 16.487], [-11.566, 0.239, 16.463], [-9.095, -0.665, 16.436], [-11.057, -5.169, 16.16], [-13.834, -1.489, 16.174], [-11.207, -2.378, 16.432], [-13.232, -6.862, 16.414], [-16.15, -3.316, 16.551], [-13.634, -4.277, 16.418], [-15.47, -8.66, 16.437], [-18.377, -5.157, 16.266], [-15.792, -5.894, 16.265], [-17.495, -10.412, 16.407], [-20.46, -6.803, 16.52], [-18.012, -7.762, 16.497], [-9.739, -2.119, 18.615], [-7.172, -2.984, 18.614], [-10.104, 0.569, 18.62], [-11.961, -3.871, 18.551], [-9.394, -4.779, 18.521], [-12.31, -1.215, 18.524], [-14.148, -5.644, 18.552], [-11.582, -6.49, 18.56], [-14.501, -2.952, 18.578], [-16.357, -7.406, 18.595], [-13.814, -8.316, 18.569], [-16.737, -4.777, 18.579], [-18.511, -9.205, 18.62], [-15.957, -10.085, 18.603], [-18.886, -6.506, 18.614], [-10.759, -0.877, 20.724], [-8.203, -1.767, 20.724], [-5.646, -2.658, 20.724], [-12.95, -2.658, 20.724], [-10.394, -3.548, 20.724], [-7.838, -4.439, 20.724], [-15.142, -4.439, 20.724], [-12.585, -5.33, 20.724], [-10.029, -6.22, 20.724], [-17.333, -6.22, 20.724], [-14.777, -7.111, 20.724], [-12.22, -8.002, 20.724], [-19.524, -8.002, 20.724], [-16.968, -8.892, 20.724], [-14.411, -9.783, 20.724], [-8.812, -3.252, 22.912], [-11.733, 0.311, 22.912], [-9.177, -0.58, 22.912], [-11.003, -5.033, 22.912], [-13.924, -1.47, 22.912], [-11.368, -2.361, 22.912], [-13.194, -6.814, 22.912], [-16.116, -3.252, 22.912], [-13.559, -4.142, 22.912], [-15.385, -8.596, 22.912], [-18.307, -5.033, 22.912], [-15.75, -5.924, 22.912], [-17.576, -10.377, 22.912], [-20.498, -6.814, 22.912], [-17.942, -7.705, 22.912]]}, "structure_relaxed_by_DFT": {"cell_angstrom": [[-5.478, 4.453, 0.0], [-10.956, -8.906, 0.0], [0.0, 0.0, 28.411]], "elements": ["O", "O", "O", "O", "O", "O", "O", "O", "Os", "Os", "Os", "Os", "Os", "Os", "Os", "Os", "O", "O", "O", "O", "O", "O", "O", "O", "O", "O", "O", "O", "O", "O", "O", "O", "Os", "Os", "Os", "Os", "Os", "Os", "Os", "Os", "O", "O", "O", "O", "O", "O", "O", "O", "O", "O", "O", "O", "O", "O", "O", "O", "Os", "Os", "Os", "Os", "Os", "Os", "Os", "Os", "O", "O", "O", "O", "O", "O", "O", "O", "O", "O", "O", "O", "O", "O", "O", "O", "Os", "Os", "Os", "Os", "Os", "Os", "Os", "Os", "O", "O", "O", "O", "O", "O", "O", "O", "Rh", "Rh", "Rh", "Rh", "Rh", "Rh", "Rh", "Rh", "Rh", "Rh", "Rh", "Rh", "Rh", "Rh", "Rh", "Rh", "Rh", "Rh", "Rh", "Rh", "Rh", "Rh", "Rh", "Rh", "Rh", "Rh", "Rh", "Rh", "Rh", "Rh", "Rh", "Rh", "Rh", "Rh", "Rh", "Rh", "Rh", "Rh", "Rh", "Rh", "Rh", "Rh", "Rh", "Rh", "Rh", "Rh", "Rh", "Rh", "Rh", "Rh", "Rh", "Rh", "Rh", "Rh", "Rh", "Rh", "Rh", "Rh", "Rh", "Rh"], "positions_angstrom": [[-10.336, -1.325, 5.5], [-10.336, -5.778, 5.5], [-4.858, 3.128, 5.5], [-4.858, -1.325, 5.5], [-7.597, -0.902, 5.5], [-7.597, -5.355, 5.5], [-13.075, -5.355, 5.5], [-2.119, -0.902, 5.5], [-9.112, -4.556, 6.219], [-14.59, -4.556, 6.219], [-3.634, -0.103, 6.219], [-9.112, -0.103, 6.219], [-6.373, -2.124, 6.219], [-11.851, -2.124, 6.219], [-11.851, -6.577, 6.219], [-6.373, 2.33, 6.219], [-8.036, -3.11, 7.008], [-13.515, -3.11, 7.008], [-2.558, 1.344, 7.008], [-8.036, 1.344, 7.008], [-10.776, -3.57, 7.008], [-10.776, -8.023, 7.008], [-5.298, 0.883, 7.008], [-5.298, -3.57, 7.008], [-6.698, -1.38, 8.004], [-12.176, -1.38, 8.004], [-12.176, -5.833, 8.004], [-6.698, 3.073, 8.004], [-9.437, -0.847, 8.004], [-9.437, -5.3, 8.004], [-14.915, -5.3, 8.004], [-3.959, -0.847, 8.004], [-5.571, -4.443, 8.779], [-11.049, -4.443, 8.779], [-0.093, 0.011, 8.779], [-5.571, 0.011, 8.779], [-8.31, -2.237, 8.779], [-8.31, -6.69, 8.779], [-2.832, 2.216, 8.779], [-2.832, -2.237, 8.779], [-9.936, -3.08, 9.588], [-9.936, -7.534, 9.588], [-4.458, 1.373, 9.588], [-4.458, -3.08, 9.588], [-7.197, -3.599, 9.588], [-12.675, -3.599, 9.588], [-1.719, 0.854, 9.588], [-7.197, 0.854, 9.588], [-8.529, -1.375, 10.585], [-8.537, -5.829, 10.577], [-14.004, -5.836, 10.59], [-3.036, -1.39, 10.585], [-5.783, -0.845, 10.586], [-11.281, -0.844, 10.585], [-11.279, -5.286, 10.582], [-5.766, 3.592, 10.585], [-7.44, -4.444, 11.383], [-12.912, -4.439, 11.392], [-1.909, -0.025, 11.382], [-7.413, 0.01, 11.387], [-10.167, -2.22, 11.392], [-10.166, -6.664, 11.366], [-4.663, 2.202, 11.391], [-4.675, -2.23, 11.387], [-6.31, -3.063, 12.105], [-11.804, -3.042, 12.167], [-11.803, -7.487, 12.139], [-6.285, 1.369, 12.181], [-9.073, -3.614, 12.156], [-14.55, -3.611, 12.165], [-3.565, 0.778, 12.144], [-9.037, 0.846, 12.122], [-10.407, -1.384, 13.188], [-10.396, -5.785, 13.134], [-4.879, 3.052, 13.163], [-4.858, -1.441, 13.23], [-7.644, -0.833, 13.173], [-7.695, -5.274, 13.169], [-13.133, -5.238, 13.196], [-2.062, -0.903, 13.18], [-9.314, -4.48, 14.074], [-14.79, -4.487, 14.026], [-3.64, -0.105, 14.011], [-9.286, -0.041, 14.006], [-6.553, -2.196, 13.998], [-12.085, -2.169, 13.984], [-11.985, -6.577, 13.984], [-6.416, 2.234, 14.112], [-8.151, -3.047, 14.544], [-13.656, -3.027, 14.681], [-2.576, 1.389, 14.539], [-8.048, 1.302, 14.64], [-10.949, -3.6, 14.698], [-10.839, -7.959, 14.6], [-5.212, 0.795, 14.602], [-5.439, -3.655, 14.577], [-8.675, -3.246, 16.456], [-11.631, 0.249, 16.429], [-9.128, -0.649, 16.437], [-11.106, -5.167, 16.199], [-13.903, -1.5, 16.229], [-11.22, -2.387, 16.409], [-13.285, -6.887, 16.41], [-16.196, -3.33, 16.54], [-13.672, -4.271, 16.401], [-15.516, -8.638, 16.435], [-18.432, -5.131, 16.31], [-15.843, -5.933, 16.3], [-17.546, -10.426, 16.423], [-20.512, -6.806, 16.485], [-18.058, -7.747, 16.475], [-9.764, -2.098, 18.597], [-7.208, -2.992, 18.606], [-10.134, 0.576, 18.602], [-11.994, -3.867, 18.554], [-9.416, -4.773, 18.51], [-12.331, -1.214, 18.518], [-14.196, -5.648, 18.545], [-11.622, -6.496, 18.549], [-14.542, -2.964, 18.577], [-16.397, -7.418, 18.602], [-13.842, -8.308, 18.582], [-16.771, -4.775, 18.573], [-18.532, -9.214, 18.614], [-15.995, -10.084, 18.591], [-18.934, -6.519, 18.604], [-10.792, -0.876, 20.699], [-8.236, -1.766, 20.699], [-5.679, -2.657, 20.699], [-12.983, -2.657, 20.699], [-10.427, -3.548, 20.699], [-7.87, -4.438, 20.699], [-15.174, -4.438, 20.699], [-12.618, -5.329, 20.699], [-10.062, -6.22, 20.699], [-17.366, -6.22, 20.699], [-14.809, -7.11, 20.699], [-12.253, -8.001, 20.699], [-19.557, -8.001, 20.699], [-17.0, -8.892, 20.699], [-14.444, -9.782, 20.699], [-8.844, -3.251, 22.886], [-11.766, 0.312, 22.886], [-9.209, -0.579, 22.886], [-11.035, -5.032, 22.886], [-13.957, -1.47, 22.886], [-11.401, -2.36, 22.886], [-13.227, -6.814, 22.886], [-16.148, -3.251, 22.886], [-13.592, -4.142, 22.886], [-15.418, -8.595, 22.886], [-18.34, -5.032, 22.886], [-15.783, -5.923, 22.886], [-17.609, -10.376, 22.886], [-20.531, -6.814, 22.886], [-17.974, -7.704, 22.886]]}, "run_times": ["search of a film's placings with PET-MAD (156 atoms): 126 s on 16 vCPUs (AMD EPYC).", "r²SCAN+rVV10 relaxation of a slab, 5 runs (60 to 156 atoms): 48 to 1,224 s each on 16 vCPUs (AMD EPYC, Intel Xeon)."]}